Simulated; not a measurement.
{"formula": "PtAsO4", "space_group": "I4_1md", "property": "band gap", "method": {"name": "HSE06, without phonons or spin–orbit coupling, but for the values that name the coupling", "program": "dft", "known_error": "In our tests HSE06 closed several narrow gaps, of up to 0.3 eV, and an optical one of 0.75 eV. A zero can also be false where the real crystal has a lower symmetry."}, "notes": ["The calculation keeps the crystal's symmetry, so it could miss a gap that needs orbitals or charges to order, or atoms to pair."], "values": {"band_gap_eV": 0.0, "band_gap_with_spin_orbit_eV": 0.0}, "structure": {"cell": {"a": 6.544, "c": 6.058}, "sites": [["Pt", "4a", 0, 0, 0], ["As", "4a", 0, 0, 0.4965], ["O", "8b", 0, 0.189, 0.2624], ["O", "8b", 0, 0.1935, 0.7372]], "relaxed_in": "r²SCAN", "starting_structure": "a calculated one from the Alexandria database"}, "ground_state": {"method": "r²SCAN", "program": "dft", "energy_above_hull_meV_per_atom": 152, "band_gap_eV": 0.0, "band_gap_with_spin_orbit_eV": 0.0, "magnetic_order": "none"}, "notes_on_the_results": {"notes": ["When HSE06 is made self-consistent with spin–orbit coupling, there is still no gap."]}, "run_times": {"this_property": ["HSE06 single point with band energies (12 atoms, 5×5×5 k-mesh, bands at 7 k-points): 32 s on 16 vCPUs (AMD EPYC).", "HSE06 single point (12 atoms, 5×5×5 k-mesh): 18 s on 16 vCPUs (AMD EPYC).", "r²SCAN+SOC single point with band energies (12 atoms, 6×6×6 k-mesh, with a search for the band edges over many further k-points): 12 s on 16 vCPUs (AMD EPYC).", "HSE06+SOC single point with band energies (12 atoms, 5×5×5 k-mesh, bands at 3 k-points): 5.2 min on 16 vCPUs (AMD EPYC).", "Together these used 1.7 vCPU-hours."]}}